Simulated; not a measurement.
{"material": "Zn₀.₁₂₅Cd₀.₁₈₇₅Mg₀.₆₈₇₅Se/AlP₀.₄₃₇₅Sb₀.₅₆₂₅ on InP(110)", "family": "junctions between semiconductors of different families", "design": {"substrate": "InP", "face": "110", "first": "Zn0.125Cd0.1875Mg0.6875Se", "second": "AlP0.4375Sb0.5625"}, "junction": "Zn₀.₁₂₅Cd₀.₁₈₇₅Mg₀.₆₈₇₅Se/AlP₀.₄₃₇₅Sb₀.₅₆₂₅ on InP(110)", "substrate": "InP", "face": "110", "method": "VASP. Each layer is strained to the substrate's lattice and relaxed in r²SCAN+rVV10. Its band edges are HSE06's, plus the shift that spin–orbit coupling gives the valence edge in r²SCAN. A superlattice of the two, relaxed in r²SCAN, lines them up. An alloy's conduction edge is the centre of its lowest unfolded valley. Its valence edge comes from the centre of its cell's three top levels, split again by the standard three-band formula, with its parents' calculated splitting under this strain and the cell's own strength of spin–orbit coupling.", "check_against_measurements": {"summary": "Against 14 measured junctions between families, the barrier for holes missed by 0.38 eV on average and by up to 0.75. Ten have germanium or its tin alloy as one side, six of them from one laboratory, and all ten steps came out too large in size. Only two join a III–V to a II–VI, and both came out about 0.2 eV too small. The other two, with silicon and copper chloride, came out 0.6 eV too small, and silicon-rich layers were left out of these rules after that was seen. Ten were measured on (001), where the offset depends on the interface's make-up, and all were calculated on (110). Barriers for electrons missed by 0.34 on average, their changes were no better than predicting none, and the gaps weren't scored.", "properties": {"barrier for holes": {"bar": "missed, with values 0.38 eV off on average against a bar of 0.34, though its error in a change is 0.17 where predicting no change has 0.49", "least_change_taken_as_resolved": "0.65 eV"}}, "failed": {"barrier for electrons": "an error in a change of 0.34 eV, against a bar of 0.17 and 0.33 for predicting no change"}}, "limits": "The atoms are at rest and the interfaces abrupt. Each layer is taken as coherent and uniform, whether or not it could be grown so. This method's gaps are mostly too small, by up to about 0.3 eV in cubic III–V compounds, 0.5 in cubic II–VI ones and 0.9 in ZnO, so it can close a narrow gap that is really open. Real interfaces between families mix and dope each other, which is left out. Against the centre of the top levels in cells of 256 atoms, in r²SCAN without spin–orbit coupling, an alloy's valence edge was mostly within 0.04 eV, but up to 0.12 too low in alloys of very unlike anions, whose highest, partly localised level lay up to 0.18 above it. The small cell also mixes the valleys, so the conduction edge can lie 0.3 eV above the cell's lowest level, and is then uncertain by about 0.1.", "definition": "A barrier is the step in energy that a carrier meets in passing from the first layer into the second, as the mean of the superlattice's two interfaces. For electrons it is the second layer's conduction edge less the first's, and for holes the first layer's valence edge less the second's.", "barriers_eV": {"HSE06": {"electrons": 0.315, "holes": -1.735}, "HSE06 with spin–orbit coupling": {"electrons": 0.315, "holes": -1.758}}, "alignment_as_calculated": "of type II, with electrons in the first layer and holes in the second, whose edges lie 1.10 eV apart, though its smaller barrier is near enough to zero for the method's error to change the type", "first_layer": {"material": "Zn0.125Cd0.1875Mg0.6875Se", "cell": "one special quasirandom structure of 32 atoms", "unstrained_a_by_Vegards_law_A": 5.932, "mean_strain_in_plane_percent": -0.79, "strain_along_growth_axis_percent": 0.68, "mean_tensile_stress_in_plane_GPa": -0.7, "mean_bond_lengths_A": {"Cd–Se": 2.635, "Mg–Se": 2.558, "Zn–Se": 2.473}, "band_gap_eV": {"HSE06": 2.965, "HSE06 with spin–orbit coupling": 2.863}, "HSE06_valleys_above_conduction_edge_eV": {"Γ": [0.0], "X": [1.14, 1.14, 1.1], "Δ": [1.3, 1.3, 1.26], "L": [1.62, 1.63, 1.54, 1.53]}, "splitting_of_top_two_valence_bands_from_its_parents_under_this_strain_eV": 0.048, "small_cells_own_highest_level_above_the_valence_edge_eV": 0.034, "structure_before_relaxing": {"cell_A": [[8.323, 0.0, 0.0], [0.0, 11.77, 0.0], [0.0, 0.0, 8.429]], "symbols": ["Mg", "Se", "Cd", "Se", "Mg", "Se", "Mg", "Se", "Mg", "Se", "Cd", "Se", "Zn", "Se", "Mg", "Se", "Mg", "Se", "Cd", "Se", "Mg", "Se", "Mg", "Se", "Mg", "Se", "Zn", "Se", "Mg", "Se", "Mg", "Se"], "positions_A": [[0.0, 0.0, 1.054], [0.0, 1.471, 3.161], [2.081, 2.942, 3.161], [2.081, 4.414, 1.054], [0.0, 0.0, 5.268], [0.0, 1.471, 7.376], [2.081, 2.942, 7.376], [2.081, 4.414, 5.268], [0.0, 5.885, 1.054], [0.0, 7.356, 3.161], [2.081, 8.828, 3.161], [2.081, 10.299, 1.054], [0.0, 5.885, 5.268], [0.0, 7.356, 7.376], [2.081, 8.828, 7.376], [2.081, 10.299, 5.268], [4.161, 0.0, 1.054], [4.161, 1.471, 3.161], [6.242, 2.942, 3.161], [6.242, 4.414, 1.054], [4.161, 0.0, 5.268], [4.161, 1.471, 7.376], [6.242, 2.942, 7.376], [6.242, 4.414, 5.268], [4.161, 5.885, 1.054], [4.161, 7.356, 3.161], [6.242, 8.828, 3.161], [6.242, 10.299, 1.054], [4.161, 5.885, 5.268], [4.161, 7.356, 7.376], [6.242, 8.828, 7.376], [6.242, 10.299, 5.268]]}, "structure_after_relaxing": {"cell_A": [[8.323, 0.0, 0.0], [0.0, 11.77, 0.0], [0.0, 0.0, 8.446]], "symbols": ["Mg", "Se", "Cd", "Se", "Mg", "Se", "Mg", "Se", "Mg", "Se", "Cd", "Se", "Zn", "Se", "Mg", "Se", "Mg", "Se", "Cd", "Se", "Mg", "Se", "Mg", "Se", "Mg", "Se", "Zn", "Se", "Mg", "Se", "Mg", "Se"], "positions_A": [[-0.016, -0.025, 1.045], [0.003, 1.376, 3.17], [2.063, 3.005, 3.183], [2.082, 4.468, 0.994], [-0.006, -0.028, 5.291], [-0.009, 1.447, 7.389], [2.075, 2.946, 7.369], [2.006, 4.533, 5.332], [-0.012, 5.92, 1.045], [-0.105, 7.298, 3.235], [2.069, 8.805, 3.177], [2.077, 10.3, 1.001], [-0.03, 5.938, 5.305], [-0.004, 7.331, 7.339], [2.078, 8.813, 7.377], [2.088, 10.316, 5.332], [4.18, -0.025, 1.044], [4.159, 1.407, 3.162], [6.26, 2.998, 3.19], [6.242, 4.444, 0.995], [4.18, -0.021, 5.268], [4.17, 1.455, 7.374], [6.246, 2.944, 7.383], [6.294, 4.501, 5.351], [4.174, 5.924, 1.046], [4.276, 7.355, 3.166], [6.265, 8.811, 3.186], [6.251, 10.203, 1.122], [4.164, 5.925, 5.284], [4.162, 7.365, 7.389], [6.244, 8.826, 7.378], [6.247, 10.227, 5.217]]}}, "second_layer": {"material": "AlP0.4375Sb0.5625", "cell": "one special quasirandom structure of 32 atoms", "unstrained_a_by_Vegards_law_A": 5.858, "mean_strain_in_plane_percent": 0.46, "strain_along_growth_axis_percent": -0.39, "mean_tensile_stress_in_plane_GPa": 1.1, "mean_bond_lengths_A": {"Al–P": 2.419, "Al–Sb": 2.647}, "band_gap_eV": {"HSE06": 1.545, "HSE06 with spin–orbit coupling": 1.42}, "HSE06_valleys_above_conduction_edge_eV": {"X": [0.08, 0.07, 0.0], "Δ": [0.16, 0.16, 0.08], "L": [0.62, 0.61, 0.66, 0.67], "Γ": [0.87]}, "splitting_of_top_two_valence_bands_from_its_parents_under_this_strain_eV": 0.038, "small_cells_own_highest_level_above_the_valence_edge_eV": 0.099, "structure_before_relaxing": {"cell_A": [[8.323, 0.0, 0.0], [0.0, 11.77, 0.0], [0.0, 0.0, 8.262]], "symbols": ["Al", "P", "Al", "P", "Al", "Sb", "Al", "Sb", "Al", "P", "Al", "P", "Al", "Sb", "Al", "P", "Al", "Sb", "Al", "Sb", "Al", "Sb", "Al", "Sb", "Al", "P", "Al", "P", "Al", "Sb", "Al", "Sb"], "positions_A": [[0.0, 0.0, 1.033], [0.0, 1.471, 3.098], [2.081, 2.942, 3.098], [2.081, 4.414, 1.033], [0.0, 0.0, 5.164], [0.0, 1.471, 7.229], [2.081, 2.942, 7.229], [2.081, 4.414, 5.164], [0.0, 5.885, 1.033], [0.0, 7.356, 3.098], [2.081, 8.828, 3.098], [2.081, 10.299, 1.033], [0.0, 5.885, 5.164], [0.0, 7.356, 7.229], [2.081, 8.828, 7.229], [2.081, 10.299, 5.164], [4.161, 0.0, 1.033], [4.161, 1.471, 3.098], [6.242, 2.942, 3.098], [6.242, 4.414, 1.033], [4.161, 0.0, 5.164], [4.161, 1.471, 7.229], [6.242, 2.942, 7.229], [6.242, 4.414, 5.164], [4.161, 5.885, 1.033], [4.161, 7.356, 3.098], [6.242, 8.828, 3.098], [6.242, 10.299, 1.033], [4.161, 5.885, 5.164], [4.161, 7.356, 7.229], [6.242, 8.828, 7.229], [6.242, 10.299, 5.164]]}, "structure_after_relaxing": {"cell_A": [[8.323, 0.0, 0.0], [0.0, 11.77, 0.0], [0.0, 0.0, 8.252]], "symbols": ["Al", "P", "Al", "P", "Al", "Sb", "Al", "Sb", "Al", "P", "Al", "P", "Al", "Sb", "Al", "P", "Al", "Sb", "Al", "Sb", "Al", "Sb", "Al", "Sb", "Al", "P", "Al", "P", "Al", "Sb", "Al", "Sb"], "positions_A": [[0.018, -0.161, 1.177], [0.075, 1.371, 3.032], [1.943, 2.9, 2.946], [2.05, 4.464, 1.138], [0.169, -0.014, 4.99], [0.055, 1.395, 7.258], [2.071, 3.107, 7.413], [2.06, 4.451, 5.101], [0.155, 5.924, 1.186], [0.044, 7.457, 3.027], [2.075, 8.828, 3.066], [2.06, 10.257, 1.094], [0.008, 6.09, 4.983], [0.046, 7.419, 7.263], [2.052, 9.088, 7.219], [2.04, 10.244, 5.074], [4.159, -0.287, 1.077], [4.125, 1.412, 3.052], [6.417, 2.727, 3.082], [6.258, 4.458, 1.106], [3.974, -0.139, 5.135], [4.1, 1.394, 7.281], [6.242, 2.936, 7.215], [6.267, 4.458, 5.065], [3.993, 5.894, 1.205], [4.112, 7.454, 3.027], [6.242, 8.693, 2.951], [6.272, 10.263, 1.135], [4.155, 6.054, 4.963], [4.11, 7.426, 7.261], [6.262, 8.949, 7.411], [6.262, 10.268, 5.106]]}}, "superlattice_before_relaxing": {"cell_A": [[8.323, 0.0, 0.0], [0.0, 11.77, 0.0], [0.0, 0.0, 33.397]], "symbols": ["Mg", "Se", "Cd", "Se", "Mg", "Se", "Mg", "Se", "Mg", "Se", "Cd", "Se", "Zn", "Se", "Mg", "Se", "Mg", "Se", "Cd", "Se", "Mg", "Se", "Mg", "Se", "Mg", "Se", "Zn", "Se", "Mg", "Se", "Mg", "Se", "Mg", "Se", "Cd", "Se", "Mg", "Se", "Mg", "Se", "Mg", "Se", "Cd", "Se", "Zn", "Se", "Mg", "Se", "Mg", "Se", "Cd", "Se", "Mg", "Se", "Mg", "Se", "Mg", "Se", "Zn", "Se", "Mg", "Se", "Mg", "Se", "Al", "P", "Al", "P", "Al", "Sb", "Al", "Sb", "Al", "P", "Al", "P", "Al", "Sb", "Al", "P", "Al", "Sb", "Al", "Sb", "Al", "Sb", "Al", "Sb", "Al", "P", "Al", "P", "Al", "Sb", "Al", "Sb", "Al", "P", "Al", "P", "Al", "Sb", "Al", "Sb", "Al", "P", "Al", "P", "Al", "Sb", "Al", "P", "Al", "Sb", "Al", "Sb", "Al", "Sb", "Al", "Sb", "Al", "P", "Al", "P", "Al", "Sb", "Al", "Sb"], "positions_A": [[8.306, 11.745, 1.045], [0.003, 1.376, 3.17], [2.063, 3.005, 3.183], [2.082, 4.468, 0.994], [8.317, 11.742, 5.291], [8.314, 1.447, 7.389], [2.075, 2.946, 7.369], [2.006, 4.533, 5.332], [8.311, 5.92, 1.045], [8.217, 7.298, 3.235], [2.069, 8.805, 3.177], [2.077, 10.3, 1.001], [8.293, 5.938, 5.305], [8.318, 7.331, 7.339], [2.078, 8.813, 7.377], [2.088, 10.316, 5.332], [4.18, 11.745, 1.044], [4.159, 1.407, 3.162], [6.26, 2.998, 3.19], [6.242, 4.444, 0.995], [4.18, 11.749, 5.268], [4.17, 1.455, 7.374], [6.246, 2.944, 7.383], [6.294, 4.501, 5.351], [4.174, 5.924, 1.046], [4.276, 7.355, 3.166], [6.265, 8.811, 3.186], [6.251, 10.203, 1.122], [4.164, 5.925, 5.284], [4.162, 7.365, 7.389], [6.244, 8.826, 7.378], [6.247, 10.227, 5.217], [8.306, 11.745, 9.491], [0.003, 1.376, 11.616], [2.063, 3.005, 11.629], [2.082, 4.468, 9.44], [8.317, 11.742, 13.737], [8.314, 1.447, 15.835], [2.075, 2.946, 15.816], [2.006, 4.533, 13.778], [8.311, 5.92, 9.492], [8.217, 7.298, 11.681], [2.069, 8.805, 11.623], [2.077, 10.3, 9.447], [8.293, 5.938, 13.751], [8.318, 7.331, 15.785], [2.078, 8.813, 15.823], [2.088, 10.316, 13.778], [4.18, 11.745, 9.491], [4.159, 1.407, 11.609], [6.26, 2.998, 11.636], [6.242, 4.444, 9.441], [4.18, 11.749, 13.714], [4.17, 1.455, 15.821], [6.246, 2.944, 15.829], [6.294, 4.501, 13.797], [4.174, 5.924, 9.492], [4.276, 7.355, 11.612], [6.265, 8.811, 11.632], [6.251, 10.203, 9.568], [4.164, 5.925, 13.73], [4.162, 7.365, 15.835], [6.244, 8.826, 15.824], [6.247, 10.227, 13.663], [0.018, 11.609, 18.069], [0.075, 1.371, 19.925], [1.943, 2.9, 19.839], [2.05, 4.464, 18.03], [0.169, 11.756, 21.882], [0.055, 1.395, 24.15], [2.071, 3.107, 24.306], [2.06, 4.451, 21.993], [0.155, 5.924, 18.078], [0.044, 7.457, 19.919], [2.075, 8.828, 19.958], [2.06, 10.257, 17.986], [0.008, 6.09, 21.875], [0.046, 7.419, 24.156], [2.052, 9.088, 24.112], [2.04, 10.244, 21.966], [4.159, 11.483, 17.97], [4.125, 1.412, 19.944], [6.417, 2.727, 19.974], [6.258, 4.458, 17.999], [3.974, 11.631, 22.027], [4.1, 1.394, 24.173], [6.242, 2.936, 24.107], [6.267, 4.458, 21.957], [3.993, 5.894, 18.097], [4.112, 7.454, 19.919], [6.242, 8.693, 19.844], [6.272, 10.263, 18.027], [4.155, 6.054, 21.856], [4.11, 7.426, 24.153], [6.262, 8.949, 24.303], [6.262, 10.268, 21.999], [0.018, 11.609, 26.322], [0.075, 1.371, 28.177], [1.943, 2.9, 28.091], [2.05, 4.464, 26.283], [0.169, 11.756, 30.135], [0.055, 1.395, 32.403], [2.071, 3.107, 32.558], [2.06, 4.451, 30.246], [0.155, 5.924, 26.331], [0.044, 7.457, 28.172], [2.075, 8.828, 28.211], [2.06, 10.257, 26.239], [0.008, 6.09, 30.128], [0.046, 7.419, 32.408], [2.052, 9.088, 32.364], [2.04, 10.244, 30.219], [4.159, 11.483, 26.222], [4.125, 1.412, 28.196], [6.417, 2.727, 28.226], [6.258, 4.458, 26.251], [3.974, 11.631, 30.279], [4.1, 1.394, 32.426], [6.242, 2.936, 32.359], [6.267, 4.458, 30.21], [3.993, 5.894, 26.35], [4.112, 7.454, 28.171], [6.242, 8.693, 28.096], [6.272, 10.263, 26.28], [4.155, 6.054, 30.108], [4.11, 7.426, 32.406], [6.262, 8.949, 32.556], [6.262, 10.268, 30.251]]}, "superlattice_after_relaxing": {"cell_A": [[8.323, 0.0, 0.0], [0.0, 11.77, 0.0], [0.0, 0.0, 33.397]], "symbols": ["Mg", "Se", "Cd", "Se", "Mg", "Se", "Mg", "Se", "Mg", "Se", "Cd", "Se", "Zn", "Se", "Mg", "Se", "Mg", "Se", "Cd", "Se", "Mg", "Se", "Mg", "Se", "Mg", "Se", "Zn", "Se", "Mg", "Se", "Mg", "Se", "Mg", "Se", "Cd", "Se", "Mg", "Se", "Mg", "Se", "Mg", "Se", "Cd", "Se", "Zn", "Se", "Mg", "Se", "Mg", "Se", "Cd", "Se", "Mg", "Se", "Mg", "Se", "Mg", "Se", "Zn", "Se", "Mg", "Se", "Mg", "Se", "Al", "P", "Al", "P", "Al", "Sb", "Al", "Sb", "Al", "P", "Al", "P", "Al", "Sb", "Al", "P", "Al", "Sb", "Al", "Sb", "Al", "Sb", "Al", "Sb", "Al", "P", "Al", "P", "Al", "Sb", "Al", "Sb", "Al", "P", "Al", "P", "Al", "Sb", "Al", "Sb", "Al", "P", "Al", "P", "Al", "Sb", "Al", "P", "Al", "Sb", "Al", "Sb", "Al", "Sb", "Al", "Sb", "Al", "P", "Al", "P", "Al", "Sb", "Al", "Sb"], "positions_A": [[8.302, 11.641, 1.119], [-0.003, 1.218, 3.276], [2.065, 2.828, 3.261], [2.087, 4.357, 1.087], [8.305, 11.579, 5.388], [8.317, 1.289, 7.482], [2.066, 2.808, 7.46], [2.017, 4.379, 5.408], [8.314, 5.818, 1.146], [8.223, 7.145, 3.347], [2.069, 8.653, 3.148], [2.09, 10.212, 0.969], [8.3, 5.78, 5.407], [8.323, 7.176, 7.436], [2.069, 8.663, 7.422], [2.081, 10.146, 5.35], [4.195, 11.642, 1.215], [4.165, 1.256, 3.342], [6.258, 2.841, 3.233], [6.239, 4.319, 1.028], [4.182, 11.576, 5.417], [4.167, 1.316, 7.483], [6.256, 2.793, 7.431], [6.293, 4.352, 5.399], [4.173, 5.85, 1.064], [4.271, 7.194, 3.243], [6.262, 8.632, 3.27], [6.25, 10.091, 1.231], [4.168, 5.787, 5.376], [4.159, 7.222, 7.479], [6.252, 8.663, 7.459], [6.244, 10.062, 5.301], [8.305, 11.588, 9.59], [0.001, 1.224, 11.718], [2.067, 2.858, 11.72], [2.082, 4.328, 9.529], [8.311, 11.576, 13.831], [8.363, 1.284, 15.963], [2.074, 2.949, 16.03], [2.023, 4.384, 13.877], [8.311, 5.776, 9.588], [8.218, 7.144, 11.775], [2.068, 8.656, 11.691], [2.078, 10.145, 9.502], [8.301, 5.773, 13.848], [8.349, 7.253, 15.861], [2.056, 8.829, 16.025], [2.084, 10.159, 13.852], [4.188, 11.583, 9.572], [4.162, 1.255, 11.675], [6.258, 2.856, 11.651], [6.242, 4.311, 9.47], [4.177, 11.575, 13.753], [4.119, 1.274, 15.862], [6.244, 2.762, 15.833], [6.288, 4.346, 13.818], [4.175, 5.786, 9.588], [4.275, 7.196, 11.725], [6.263, 8.657, 11.7], [6.255, 10.048, 9.636], [4.169, 5.803, 13.877], [4.125, 7.292, 15.994], [6.257, 8.779, 15.959], [6.244, 10.067, 13.725], [0.006, 11.699, 18.028], [0.071, 1.528, 19.828], [1.935, 3.081, 19.766], [2.04, 4.619, 17.951], [0.166, 11.909, 21.794], [0.052, 1.552, 24.059], [2.07, 3.256, 24.234], [2.057, 4.603, 21.931], [0.123, 6.023, 18.001], [0.037, 7.612, 19.804], [2.073, 8.993, 19.942], [2.052, 10.386, 18.005], [0.002, 6.236, 21.768], [0.043, 7.568, 24.055], [2.055, 9.234, 24.051], [2.039, 10.403, 21.929], [4.159, 11.586, 17.874], [4.121, 1.572, 19.806], [6.417, 2.891, 19.907], [6.251, 4.563, 17.895], [3.972, 11.792, 21.911], [4.099, 1.547, 24.073], [6.24, 3.09, 24.06], [6.265, 4.601, 21.904], [4.006, 5.977, 18.084], [4.111, 7.607, 19.838], [6.237, 8.867, 19.764], [6.271, 10.378, 17.911], [4.158, 6.199, 21.769], [4.115, 7.576, 24.058], [6.262, 9.099, 24.224], [6.258, 10.425, 21.925], [0.016, 11.763, 26.225], [0.075, 1.523, 28.079], [1.944, 3.05, 28.009], [2.05, 4.618, 26.201], [0.16, 11.918, 30.037], [0.026, 1.518, 32.302], [2.084, 3.114, 32.356], [2.059, 4.614, 30.15], [0.151, 6.075, 26.238], [0.047, 7.611, 28.079], [2.078, 8.987, 28.114], [2.06, 10.417, 26.157], [0.006, 6.253, 30.041], [0.043, 7.489, 32.36], [2.061, 9.105, 32.136], [2.042, 10.412, 30.116], [4.16, 11.645, 26.136], [4.125, 1.555, 28.133], [6.418, 2.871, 28.197], [6.257, 4.602, 26.214], [3.99, 11.789, 30.237], [4.143, 1.515, 32.414], [6.244, 3.064, 32.312], [6.272, 4.617, 30.181], [3.996, 6.045, 26.249], [4.114, 7.61, 28.057], [6.244, 8.849, 28.014], [6.271, 10.418, 26.197], [4.163, 6.199, 29.974], [4.122, 7.511, 32.263], [6.258, 8.982, 32.398], [6.269, 10.425, 30.177]]}, "run_times": ["r²SCAN+rVV10 relaxation of a strained layer in VASP, 2 runs (32 atoms): 1,069 to 4,617 s each on 16 vCPUs (Intel Xeon).", "r²SCAN and HSE06 levels of a strained layer in VASP, 2 runs (32 atoms): 494 to 2,045 s each on 16 vCPUs (AMD EPYC).", "r²SCAN levels of a strained layer, without and with spin–orbit coupling, in VASP, 2 runs (32 atoms): 361 to 480 s each on 16 vCPUs (AMD EPYC, Intel Xeon).", "r²SCAN relaxation of the superlattice in VASP (128 atoms): 1,635 s on 60 vCPUs (Intel Xeon)."]}